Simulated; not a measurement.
{"formula": "PtHg4", "space_group": "Im-3m", "property": "relaxed structure and formation energy", "method": {"name": "r²SCAN", "program": "our DFT code", "known_error": "On alloys and other crystals with few anions or none in our tests, it missed measured formation enthalpies by 0.05 eV per atom and volumes by 1.5% on average. Its competing phases and elements may have used one too. Put on one zero, their energies agreed within 0.13 meV per atom in nine of ten, but about one magnetic run in fifty ended in another state."}, "notes": ["A learned potential took the relaxation's first steps, and DFT finished it. No distortion of lower symmetry was looked for, except any that an order of spins or orbitals brings, so the crystal may be unstable against one.", "The values with spin–orbit coupling rest on a further run, with no atom moved. All the others leave it out. In our tests on six compounds, our DFT code and VASP differed by 0.01 eV per atom on average in the coupling's effect on the formation energy.", "The hull is built from a list of measured and predicted phases of these elements, in the same method. Most of those were relaxed by a learned potential and then loosely by DFT, which in a few left the potential's cell as it was.", "In our tests the cohesive energies of 22 transition metals missed by 0.4 eV per atom on average, and a compound carries its elements' errors in proportion.", "The states at the Fermi level are averaged over about 0.1 eV.", "The formation energy is relative to fcc Pt and solid Hg.", "Our list of phases has no other structure of this formula, so none was compared."], "structure": {"cell": {"a": 6.284}, "sites": [["Pt", "2a", 0, 0, 0], ["Hg", "8c", 0.25, 0.25, 0.25]], "relaxed_in": "r²SCAN", "before_relaxation": {"source": "a measured one from the Crystallography Open Database", "space_group": "Im-3m", "cell": {"a": 6.2}, "sites": [["Pt", "2a", 0, 0, 0], ["Hg", "8c", 0.25, 0.25, 0.25]]}}, "values": {"formation_energy_eV_per_atom": -0.153, "energy_above_hull_meV_per_atom": 0, "cohesive_energy_eV_per_atom": 1.66, "band_gap_eV": 0.0, "states_at_fermi_level_per_eV_per_atom": 0.21, "unenhanced_sommerfeld_coefficient_mJ_per_K2_per_mol_of_atoms": 0.49, "density_g_per_cm3": 13.35, "volume_Å3_per_atom": 24.81, "magnetic_order": "none", "formation_energy_with_spin_orbit_eV_per_atom": -0.174, "band_gap_with_spin_orbit_eV": 0.0, "states_at_fermi_level_with_spin_orbit_per_eV_per_atom": 0.21, "dimensions_of_bonding": 3, "is_polar": false, "nearest_neighbours_Å": {"Pt–Hg": 2.72}, "neighbours": {"Pt": "8 Hg at 2.72 Å [cube]", "Hg": "2 Pt at 2.72 Å (180° apart) and 6 Hg at 3.14 Å"}, "lowest_mixture_of_other_formulas": [{"formula": "PtHg2", "space_group": "P4/mmm", "share_of_atoms": 0.6, "formation_energy_eV_per_atom": -0.108, "structure_is_from": "the Materials Project"}, {"formula": "Hg", "share_of_atoms": 0.4}], "energy_above_that_mixture_meV_per_atom": -88}, "measured": ["Measured at an unlisted temperature: a = 6.200 Å (Lahiri et al., Journal of Applied Crystallography 15, 100, 1982; COD 2300554). The relaxed volume is 4.1% larger.", "Measured: formation enthalpy -0.0789 eV/atom.", "Measured: formation enthalpy -9.1 kcal/mol.", "Measured: formation enthalpy -9.1 kcal/mol, or -0.0789 eV/atom.", "Measured: volume 23.83 Å³/atom (diffraction)."], "notes_on_the_results": {"notes": ["The relaxed crystal is itself among the listed phases, one from the Materials Project, and the Materials Project or the COD lists a sample in its space group.", "No lower state came from starting with parallel spins.", "It has no gap, as the valence and conduction bands overlap, by at least 0.65 eV.", "With spin–orbit coupling it has no gap, as the valence and conduction bands overlap by at least 0.50 eV. Without it there is none, as they overlap by at least 0.65 eV. The two overlaps come from different k-points, so a change in them needn't all be the coupling's."]}, "run_times": {"relaxation_and_ground_state": ["Our DFT code, r²SCAN single point, 5 runs (5 atoms): from 6 s (7×7×7 k-mesh, spin-polarised, light settings) to 13 s (9×9×9 k-mesh) on 4 vCPUs, summing to 45 s.", "Our DFT code, r²SCAN relaxation (5 atoms, 7×7×7 k-mesh, 4 steps): 11 s on 4 vCPUs (AMD EPYC).", "Our DFT code, r²SCAN single point with band energies, 3 runs (5 atoms, 7×7×7 k-mesh): from 9 s (bands at 18 k-points) to 13 s (bands at 233 k-points) on 4 vCPUs, summing to 34 s.", "Our DFT code, r²SCAN single point with density of states (5 atoms, 6×6×6 k-mesh, 12×12×12 k-mesh for the density of states): 10 s on 4 vCPUs (AMD EPYC).", "Our DFT code, r²SCAN+SOC single point with density of states (5 atoms, 6×6×6 k-mesh, 12×12×12 k-mesh for the density of states): 9 s on 16 vCPUs (AMD EPYC).", "Our DFT code, r²SCAN+SOC single point with band energies (5 atoms, 6×6×6 k-mesh, bands at 9 k-points): 12 s on 4 vCPUs (AMD EPYC).", "Together these used 9.9 vCPU-minutes."]}}